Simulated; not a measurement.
{"material": "amorphous SiO₂/largely crystalline HfO₂ with an oxide layer of 50% Eu and 50% Zr", "family": "dipole layers between amorphous silica and largely crystalline hafnia", "design": {"dopant": "Zr", "codopant": "Eu", "share": 50}, "added_cations_1e14_per_cm2": {"Eu": 3.63, "Zr": 3.63}, "method": "Learned potentials made this structure. NEP89 quenched the two films, and PET-MAD relaxed them, and then, with every mass set to 25 u, melted the middle of the stack at 5000 K, held it at 3200 K for 4.5 ps, cooled it to 1400 K in 9 ps and then to 100 K, and relaxed it. r²SCAN in VASP at 420 eV (PAW, Γ point, dipole correction) then relaxed it for up to 12 steps, towards 0.12 eV/Å. Atoms tagged 0 stayed where the potentials put them, and those tagged 2 moved as one body. A threshold shift is the vacuum step of a blank, which is the same stack with a layer of HfO₂, less this stack's. The learned potential is poor for open 4f shells, so it melted Y in place of Eu, and only the DFT relaxation tells the two apart. There Eu is trivalent, with its 4f electrons held in the core, so their levels are left out of the gap. Our DFT code has no PAW file of Eu, Gd or Yb with 4f in the core, so VASP calculated these cells. The undoped ones are our DFT code's.", "check_against_measurements": "This method missed its check: for six elements, differences between mean shifts were 0.32 V off, where 0.25 was allowed and predicting no change gives 0.44. That supports a large change's direction, and not its size. The other quantities are unchecked. No measured shift was compared for Eu. No measured shift was compared for Zr.", "limits": "There is no silicon channel, gate metal or fixed charge, and the layer was put at the interface by hand. The potentials have no explicit long-range electrostatics. PET-MAD's energies favour large dipoles more than r²SCAN's do, so it probably exaggerates differences between layers. The slab's free faces can set its gap. The melt's height is fixed by an assumed volume for each oxide, which the added thickness mostly repeats.", "note": "This is one small glass. Its step scatters from glass to glass by 0.6 to 1.2 V, depending on the layer, so only the mean of many is a prediction. A state's shares are of its weight inside VASP's PAW spheres, and another division would give other shares.", "zero_of_the_shifts": "The blank only adds HfO₂ to HfO₂, which should shift nothing, yet its vacuum step lies 0.26 ± 0.05 V from that of the stack with no layer, for an unknown cause. So the zero of these shifts is unsure by about that much, and those from the blank were mostly more negative than the measured ones.", "threshold_shift_of_all_cells_V": {"mean": -0.274, "standard_error": 0.07, "cells": 127, "mean_from_the_stack_with_no_layer": -0.013}, "r2SCAN": {"vacuum_step_hafnia_less_silica_eV": -0.833, "slab_gap_eV": 3.99, "highest_filled_state_shares": {"O": 0.92, "Si": 0.0, "Hf": 0.07, "Zr": 0.01, "Eu": 0.0}, "lowest_empty_state_shares": {"O": 0.11, "Si": 0.0, "Hf": 0.3, "Zr": 0.59, "Eu": 0.01}, "threshold_shift_V": -0.869, "largest_force_left_eV_per_angstrom": 0.08, "dopants": {"Eu": {"effective_coordination_number": 5.8, "oxygen_bond_angstrom": 2.343, "share_of_its_oxygens_on_Si": 0.39, "share_of_its_oxygens_on_Hf": 0.5}, "Zr": {"effective_coordination_number": 5.02, "oxygen_bond_angstrom": 2.067, "share_of_its_oxygens_on_Si": 0.1, "share_of_its_oxygens_on_Hf": 0.75}}, "Si_O_Si_bridges": 44, "oxygens_on_one_Si": 8, "O_O_bonds": 0}, "structure_from_the_learned_potentials": {"cell_angstrom": [10.5, 10.5, 29.0], "elements": "O O O O O Si Si Si Si O Si Si O O O O O O O O Si Si O O Si Si O O O O Si O O Si Si O O Si O O Si Si Si Si O Si O O O O O O Si Si O O O Si O O O O O Si O O O O O Si O O Hf O Hf Hf Hf Hf O O O O O O O O O O O Hf O O O O O O O O O O O O O O Hf Hf Hf O O O O O Hf Hf Hf O O O O O Hf Hf Hf Hf Hf Hf O Hf O Hf Hf O O O O O Hf Hf O O Hf O O O O O O O O Zr O Eu O O O Eu Eu O Zr O O Eu Zr O O Zr", "tags": "0110100111100100111001010110001111000011111110111000011100000000001110012211112111212112212221211212122112122121212112121221222211221111212221121111111111111111111111", "positions_angstrom": [[1.5, 6.109, 8.485], [8.432, 3.681, 10.306], [8.194, 0.014, 12.308], [9.453, 1.032, 5.158], [2.63, 8.004, 11.85], [4.208, 8.184, 6.164], [9.647, 2.476, 5.953], [9.347, 3.186, 11.552], [1.146, 7.4, 11.522], [4.094, 9.556, 10.655], [8.079, 4.944, 9.332], [3.072, 6.487, 8.352], [7.533, 4.379, 7.855], [1.535, 5.029, 14.006], [8.498, 3.562, 5.54], [2.8, 2.696, 7.478], [2.224, 1.56, 9.78], [8.304, 2.592, 12.621], [7.306, 8.703, 14.849], [9.347, 2.106, 7.516], [7.524, 4.675, 6.268], [1.359, 4.607, 12.462], [7.769, 8.031, 7.597], [2.173, 3.348, 11.863], [6.704, 9.218, 7.627], [0.102, 6.785, 8.829], [7.723, 8.556, 10.707], [3.265, 4.152, 5.393], [8.193, 6.123, 5.884], [9.105, 8.671, 5.357], [1.638, 1.927, 11.251], [4.933, 4.726, 14.574], [8.932, 0.302, 9.689], [8.226, 1.185, 13.441], [9.963, 10.041, 5.67], [0.976, 9.902, 5.15], [5.645, 8.907, 6.442], [2.952, 1.328, 8.342], [2.127, 0.829, 12.325], [9.874, 7.13, 16.025], [7.024, 7.172, 11.253], [3.976, 7.946, 10.964], [7.851, 10.183, 10.775], [2.77, 0.904, 13.842], [9.505, 5.692, 9.248], [2.338, 2.895, 5.921], [6.864, 1.233, 14.324], [3.732, 6.858, 9.792], [7.071, 6.0, 10.086], [3.351, 7.867, 7.517], [0.69, 3.065, 5.789], [9.98, 10.101, 7.292], [4.397, 5.188, 6.031], [5.152, 10.287, 9.694], [5.802, 9.029, 8.929], [1.515, 5.803, 11.4], [5.934, 4.643, 5.828], [2.359, 10.478, 5.765], [3.961, 5.355, 7.6], [3.424, 9.337, 5.344], [2.252, 0.192, 7.398], [2.692, 1.472, 5.171], [4.458, 0.77, 8.606], [8.807, 7.499, 6.49], [10.143, 7.243, 7.353], [4.354, 6.725, 5.416], [0.462, 7.8, 10.056], [10.177, 4.364, 12.366], [6.86, 3.312, 16.485], [9.003, 0.622, 8.073], [7.481, 0.161, 7.644], [0.016, 2.132, 11.119], [3.913, 4.992, 23.421], [5.063, 3.241, 23.846], [8.157, 8.689, 19.803], [5.606, 3.368, 18.261], [0.359, 9.992, 18.379], [3.072, 8.798, 16.197], [10.313, 3.25, 23.85], [1.464, 3.362, 20.164], [0.119, 7.697, 12.689], [9.413, 10.295, 16.853], [2.621, 3.248, 23.796], [6.425, 1.402, 18.189], [5.384, 4.992, 22.032], [1.424, 10.141, 16.473], [9.764, 5.281, 18.053], [5.382, 8.494, 22.029], [10.31, 10.249, 23.845], [3.042, 8.35, 19.762], [7.868, 10.248, 23.795], [7.91, 8.498, 21.838], [5.384, 1.495, 22.027], [9.551, 0.955, 14.295], [2.618, 10.245, 23.792], [6.687, 10.158, 20.191], [2.154, 6.936, 16.246], [2.662, 1.5, 21.837], [9.72, 8.125, 18.525], [2.66, 8.499, 21.833], [9.117, 2.834, 19.25], [5.06, 10.244, 23.842], [5.058, 6.742, 23.844], [6.873, 4.915, 18.463], [0.671, 6.742, 17.704], [1.248, 10.25, 22.319], [5.492, 10.138, 18.246], [7.911, 4.996, 21.84], [10.309, 6.746, 23.846], [4.734, 10.3, 16.425], [7.866, 6.751, 23.795], [10.13, 3.016, 16.539], [6.502, 3.244, 22.32], [7.794, 1.538, 19.766], [1.252, 3.251, 22.321], [7.068, 8.819, 18.033], [6.86, 7.1, 20.093], [7.913, 1.5, 21.839], [6.462, 2.998, 20.193], [7.87, 3.248, 23.797], [2.982, 5.033, 19.644], [3.911, 8.493, 23.418], [9.161, 8.497, 23.423], [0.22, 3.46, 18.422], [6.498, 6.744, 22.321], [9.164, 4.996, 23.424], [2.617, 6.749, 23.788], [3.916, 1.494, 23.421], [1.788, 4.892, 17.913], [0.223, 1.233, 15.814], [6.499, 10.245, 22.32], [0.132, 8.499, 22.033], [4.18, 6.675, 20.019], [8.094, 5.181, 14.861], [1.482, 10.165, 20.187], [3.868, 3.073, 19.401], [9.165, 1.499, 23.424], [5.802, 6.678, 18.461], [0.134, 1.503, 22.033], [2.662, 4.994, 21.835], [1.247, 6.748, 22.317], [1.6, 6.675, 19.958], [3.906, 10.415, 19.46], [0.132, 4.998, 22.031], [3.051, 9.876, 14.357], [1.803, 8.491, 18.187], [4.39, 5.218, 17.961], [9.236, 10.448, 19.643], [4.578, 7.881, 15.084], [8.428, 8.53, 16.432], [1.13, 1.513, 18.276], [6.29, 6.567, 14.49], [1.803, 1.818, 14.755], [4.262, 2.966, 16.532], [6.396, 0.427, 10.514], [9.743, 6.193, 13.872], [3.067, 4.942, 15.862], [4.3, 1.513, 13.869], [8.151, 4.849, 16.816], [5.417, 7.518, 11.683], [7.045, 6.672, 16.7], [5.404, 9.924, 14.402], [2.606, 1.515, 19.747], [4.381, 8.269, 18.043], [7.668, 6.659, 12.639], [5.495, 2.855, 15.025]]}, "structure_after_r2SCAN": {"cell_angstrom": [10.5, 10.5, 29.0], "elements": "O O O O O Si Si Si Si O Si Si O O O O O O O O Si Si O O Si Si O O O O Si O O Si Si O O Si O O Si Si Si Si O Si O O O O O O Si Si O O O Si O O O O O Si O O O O O Si O O Hf O Hf Hf Hf Hf O O O O O O O O O O O Hf O O O O O O O O O O O O O O Hf Hf Hf O O O O O Hf Hf Hf O O O O O Hf Hf Hf Hf Hf Hf O Hf O Hf Hf O O O O O Hf Hf O O Hf O O O O O O O O Zr O Eu O O O Eu Eu O Zr O O Eu Zr O O Zr", "tags": "0110100111100100111001010110001111000011111110111000011100000000001110012211112111212112212221211212122112122121212112121221222211221111212221121111111111111111111111", "positions_angstrom": [[1.5, 6.109, 8.485], [8.275, 3.673, 10.234], [8.142, -0.07, 12.289], [9.453, 1.032, 5.158], [2.588, 7.968, 11.836], [4.208, 8.184, 6.164], [9.647, 2.476, 5.953], [9.183, 3.129, 11.447], [1.078, 7.406, 11.52], [4.068, 9.544, 10.652], [8.031, 4.972, 9.307], [3.072, 6.487, 8.352], [7.533, 4.379, 7.855], [1.289, 4.943, 13.896], [8.498, 3.562, 5.54], [2.8, 2.696, 7.478], [2.166, 1.536, 9.738], [8.13, 2.516, 12.487], [6.997, 8.596, 14.678], [9.347, 2.106, 7.516], [7.524, 4.675, 6.268], [1.174, 4.562, 12.342], [7.769, 8.031, 7.597], [2.004, 3.307, 11.763], [6.704, 9.218, 7.627], [0.093, 6.78, 8.832], [7.687, 8.525, 10.646], [3.265, 4.152, 5.393], [8.193, 6.123, 5.884], [9.105, 8.671, 5.357], [1.461, 1.891, 11.15], [4.621, 4.562, 14.396], [8.914, 0.267, 9.676], [8.008, 1.146, 13.364], [9.963, 10.041, 5.67], [0.976, 9.902, 5.15], [5.645, 8.907, 6.442], [2.952, 1.328, 8.342], [1.82, 0.753, 12.225], [9.518, 7.07, 15.937], [6.969, 7.162, 11.184], [3.929, 7.934, 10.954], [7.834, 10.146, 10.751], [2.443, 0.805, 13.744], [9.472, 5.706, 9.266], [2.338, 2.895, 5.921], [6.576, 1.163, 14.124], [3.733, 6.842, 9.789], [6.983, 6.032, 9.989], [3.351, 7.867, 7.517], [0.69, 3.065, 5.789], [9.98, 10.101, 7.292], [4.397, 5.188, 6.031], [5.136, 10.275, 9.691], [5.778, 9.021, 8.914], [1.409, 5.799, 11.35], [5.934, 4.643, 5.828], [2.359, 10.478, 5.765], [3.961, 5.355, 7.6], [3.424, 9.337, 5.344], [2.252, 0.192, 7.398], [2.692, 1.472, 5.171], [4.458, 0.77, 8.606], [8.807, 7.499, 6.49], [10.143, 7.243, 7.353], [4.354, 6.725, 5.416], [0.44, 7.822, 10.038], [10.01, 4.321, 12.215], [6.501, 3.197, 16.361], [9.003, 0.622, 8.073], [7.481, 0.161, 7.644], [-0.143, 2.118, 10.949], [3.474, 4.888, 23.213], [4.624, 3.137, 23.638], [7.721, 8.597, 19.619], [5.203, 3.259, 18.108], [-0.058, 9.872, 18.233], [2.699, 8.676, 16.032], [9.874, 3.147, 23.642], [1.013, 3.237, 19.985], [0.056, 7.699, 12.683], [9.076, 10.205, 16.692], [2.182, 3.145, 23.589], [5.981, 1.291, 18.023], [4.945, 4.889, 21.824], [1.115, 10.049, 16.371], [9.364, 5.211, 17.954], [4.944, 8.39, 21.822], [9.871, 10.146, 23.637], [2.631, 8.251, 19.585], [7.429, 10.144, 23.588], [7.471, 8.394, 21.63], [4.945, 1.392, 21.819], [9.28, 0.989, 14.289], [2.18, 10.142, 23.585], [6.245, 10.057, 20.002], [1.75, 6.844, 16.121], [2.224, 1.397, 21.63], [9.305, 8.034, 18.392], [2.222, 8.396, 21.625], [8.59, 2.703, 18.834], [4.621, 10.141, 23.635], [4.619, 6.639, 23.637], [6.442, 4.823, 18.318], [0.288, 6.643, 17.595], [0.81, 10.147, 22.112], [5.07, 10.028, 18.067], [7.473, 4.893, 21.632], [9.87, 6.643, 23.638], [4.387, 10.178, 16.236], [7.428, 6.647, 23.588], [9.888, 3.038, 16.354], [6.063, 3.141, 22.112], [7.357, 1.417, 19.566], [0.813, 3.147, 22.114], [6.674, 8.765, 17.846], [6.411, 7.023, 19.891], [7.474, 1.396, 21.631], [6.044, 2.887, 20.007], [7.431, 3.144, 23.589], [2.573, 4.93, 19.481], [3.472, 8.39, 23.21], [8.722, 8.394, 23.216], [-0.211, 3.394, 18.271], [6.059, 6.641, 22.113], [8.726, 4.893, 23.216], [2.178, 6.646, 23.581], [3.477, 1.39, 23.213], [1.38, 4.8, 17.79], [-0.026, 1.194, 15.779], [6.061, 10.142, 22.112], [-0.306, 8.396, 21.826], [3.741, 6.577, 19.827], [7.797, 5.071, 14.758], [1.044, 10.092, 20.007], [3.439, 2.98, 19.226], [8.726, 1.396, 23.217], [5.383, 6.56, 18.268], [-0.304, 1.4, 21.826], [2.223, 4.891, 21.628], [0.808, 6.645, 22.109], [1.175, 6.57, 19.798], [3.466, 10.306, 19.262], [-0.306, 4.895, 21.824], [2.67, 9.766, 14.231], [1.379, 8.378, 18.055], [3.988, 5.099, 17.81], [8.793, 10.349, 19.457], [4.2, 7.739, 14.935], [8.063, 8.457, 16.298], [0.676, 1.421, 18.071], [5.979, 6.425, 14.286], [1.519, 1.751, 14.666], [3.915, 2.815, 16.387], [6.379, 0.404, 10.506], [9.54, 6.138, 13.814], [2.712, 4.807, 15.722], [3.979, 1.387, 13.724], [7.77, 4.738, 16.714], [5.371, 7.515, 11.687], [6.657, 6.575, 16.555], [5.066, 9.78, 14.176], [2.176, 1.417, 19.546], [3.976, 8.17, 17.87], [7.596, 6.584, 12.537], [5.176, 2.713, 14.887]]}, "run_times": ["melt and quench of 2 cells with the learned potential PET-MAD, 64 runs (166 atoms): 3,130 to 5,239 s each on 4 vCPUs (AMD EPYC, Intel Xeon).", "r²SCAN relaxation in VASP, 128 runs (166 atoms): 823 to 12,157 s each on 16 vCPUs (AMD EPYC, Intel Xeon).", "HSE06 single point in VASP, 4 runs (166 atoms): 1,653 to 2,322 s each on 16 vCPUs (AMD EPYC, Intel Xeon)."]}